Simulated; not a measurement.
{"formula": "Rb2NaSnOF5", "space_group": "I4mm", "property": "spin–orbit splittings at the band edges", "method": {"name": "r²SCAN with spin–orbit coupling", "program": "dft", "known_error": "In our tests on 11 semiconductors with no atom heavier than tellurium, r²SCAN's split-off energies were typically 5% under the measured ones (in Carrier and Wei, arXiv:cond-mat/0403409), while its gaps are usually too narrow, and its spin splittings have had only one test against measurement (Sakano et al., arXiv:1205.3005)."}, "notes": ["The bands, and so the gap, were made self-consistent with spin–orbit coupling, with no atom moved.", "The remaining notes are on the crystal's structure and ground state.", "The gap of a halide in r²SCAN is typically 25 to 35% too narrow, by our tests."], "values": {"r²SCAN_gap_without_the_coupling_eV": 3.51, "r²SCAN_gap_with_the_coupling_eV": 3.5, "valence_top_at": "Γ", "conduction_bottom_at": "Γ", "valence_spin_splitting_meV": 0, "valence_spin_splitting_coefficient_α_eV_Å": "under 0.05", "conduction_spin_splitting_meV": 0, "conduction_spin_splitting_coefficient_α_eV_Å": "under 0.05"}, "structure": {"cell": {"a": 6.066, "c": 8.864}, "sites": [["Rb", "4b", 0, 0.5, 0], ["Na", "2a", 0, 0, 0.227], ["Sn", "2a", 0, 0, 0.7635], ["O", "2a", 0, 0, 0.9771], ["F", "2a", 0, 0, 0.535], ["F", "8c", 0.2364, 0.2364, 0.7383]], "relaxed_in": "r²SCAN", "starting_structure": "a calculated one from the Open Quantum Materials Database"}, "ground_state": {"method": "r²SCAN", "program": "dft", "energy_above_hull_meV_per_atom": 53, "magnetic_order": "none"}, "notes_on_the_results": {"notes": ["Without the coupling, neither edge is a threefold level that lies clear of the other bands, so no split-off energy is given.", "Spins at the valence edge: the band's two branches lie within 1 meV of each other. Near Γ they have no splitting that is linear in k, or one with a coefficient under 0.05 eV Å.", "Spins at the conduction edge: the band's two branches lie within 1 meV of each other. Near Γ they have no splitting that is linear in k, or one with a coefficient under 0.05 eV Å. The fit gives about 0.015, which is too small to be resolved here."]}, "run_times": {"this_property": ["r²SCAN+SOC single point with band energies (10 atoms, 75 k-points, with a search for the band edges over many further k-points): 20 s on 16 vCPUs (Intel Xeon)."]}}